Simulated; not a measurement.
{"formula": "C10H18O4S2", "space_group": "P2_1/c", "property": "refractive index and optical absorption", "method": {"name": "r²SCAN+rVV10 by independent particles, moved to HSE06's gap, without excitons, local fields, phonons or spin–orbit coupling", "program": "dft", "known_error": "In our tests on three crystals of molecules or rare-gas atoms the refractive index was 6 to 9% too high, partly because their relaxed cells are denser than the measured ones."}, "notes": ["Local fields, which are strong in a molecule or a molecular ion, would lower the index most along its bonds, and can halve the birefringence, though they hardly changed a carbonate's.", "The onsets rest on HSE06's gap, which is too narrow in such crystals, and leave out excitons, which lower a real edge and so take back much of that error, or reverse it. In our two tests, that gap lay 0.3 and 0.4 eV above the measured edge of absorption.", "Coordinates of k are in the reciprocal axes of the conventional cell.", "The remaining notes are on the crystal's structure and ground state.", "In a crystal of molecules, the gap in r²SCAN+rVV10 was typically 35 to 45% narrower than by G₀W₀ in our tests."], "values": {"refractive_index_at_long_wavelengths": 1.64, "electronic_permittivity": 2.69, "refractive_index_at_589_nm": 1.66, "refractive_index_at_589_nm_by_polarisation": {"at 10° from c": 1.61, "along b": 1.65, "at 38° from a": 1.72}, "birefringence_at_long_wavelengths": 0.103, "birefringence_at_589_nm": 0.116, "abbe_number": 45, "onset_of_direct_absorption_at_1_per_μm_eV": 5.94, "onset_above_band_gap_eV": 0.03, "onset_of_direct_absorption_at_10_per_μm_eV": 6.47, "direct_absorption_at_589_nm_per_μm": 0, "efficiency_of_an_ideal_solar_cell_0.5_μm_thick_by_direct_absorption_percent": 0.0}, "structure": {"cell": {"a": 5.618, "b": 10.542, "c": 11.891, "beta": 117.89}, "sites": [["C", "4e", 0.1029, 0.0293, 0.0305], ["C", "4e", 0.1411, 0.2509, 0.2187], ["C", "4e", 0.3288, 0.0403, 0.323], ["C", "4e", 0.3546, 0.7196, 0.1546], ["C", "4e", 0.3738, 0.1573, 0.26], ["H", "4e", 0.051, 0.7059, 0.3438], ["H", "4e", 0.1351, 0.2168, 0.8045], ["H", "4e", 0.1354, 0.5047, 0.7625], ["H", "4e", 0.1706, 0.1666, 0.6716], ["H", "4e", 0.1892, 0.6517, 0.1244], ["H", "4e", 0.3263, 0.072, 0.4098], ["H", "4e", 0.3153, 0.7008, 0.702], ["H", "4e", 0.3648, 0.7557, 0.0711], ["H", "4e", 0.4905, 0.5289, 0.849], ["O", "4e", 0.3947, 0.2212, 0.0477], ["O", "4e", 0.385, 0.5196, 0.3473], ["S", "4e", 0.3999, 0.11, 0.1195]], "relaxed_in": "r²SCAN+rVV10", "starting_structure": "a measured one from the Crystallography Open Database"}, "ground_state": {"method": "r²SCAN+rVV10", "program": "dft", "energy_above_hull_meV_per_atom": 224, "magnetic_order": "none"}, "notes_on_the_results": {"notes": ["Every transition is moved up by 1.09 eV, which makes the least direct gap 5.94 eV, as in HSE06. The band gap in HSE06 is 5.91 eV, and without phonons nothing is absorbed between the two.", "The transition across r²SCAN+rVV10's least direct gap, at a point near k = (0.1, 0.05, 0.01), is weak: its Kane energy 2|p|²/m is 0.10 eV, as a mean over polarisations. The first transition at that point whose mean Kane energy is 1 eV or more lies 0.58 eV higher.", "The polarisations' onsets lie close together: their spread, from where one reaches 1 per μm to where all do, is 0.03 eV.", "Up to 13 eV, the mean ε₂, smoothed by 0.1 eV, has a peak of 5.0 at 6.6 eV."]}, "run_times": {"this_property": ["HSE06 single point with band energies (68 atoms, 8 k-points, bands at 6 k-points): 31 s on 16 vCPUs (AMD EPYC).", "r²SCAN+rVV10 single point with independent-particle optics (68 atoms, 45 k-points, 250 bands, k·p interpolation between the k-points): 28 s on 16 vCPUs (AMD EPYC).", "r²SCAN+rVV10 single point with independent-particle optics (68 atoms, 45 k-points, 1 k-point for the optics, 107 empty bands): 28 s on 16 vCPUs (AMD EPYC).", "Together these used 23 vCPU-minutes."]}}